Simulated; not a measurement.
{"formula": "SrAu2GeSe4", "space_group": "I222", "property": "orbital make-up of the electronic states", "method": {"name": "r²SCAN+rVV10, with Löwdin's projections of the states", "program": "our DFT code", "known_error": "In our tests on 61 crystals, our DFT code and VASP agreed within 0.05 eV on a centre and 1 point on a share nine times in ten, but another choice of orbitals often changes a share by 10 to 60% of itself, and typically moves a centre by 0.1 eV, or by 0.3 for an early metal's d and 0.7 for a metal's p."}, "notes": ["Our DFT code projects the states on free atoms' orbitals, made orthogonal by Löwdin's method, and our own script averages over energy, so counts and shares are approximate.", "A shell's centre is the mean energy of the middle 80% of its filled states, over all its element's atoms, and its marks are the means around their 10% and 90% points. Its count includes its share of the bonds, so a formally empty shell has one too.", "Energies are from the valence-band top, and states are counted down to −12 eV, or −17 for Ge 4s, Ge 4p and Se 4p. A shell may have gaps between its marks, so its centre is a mean and needn't be a level. Weight in a distant band can pull a mark far out, and the centre too.", "The shares of the highest filled and the lowest empty state are means over any states that are degenerate with them. Those within 0.3 eV can differ, since a flatter band nearby can outweigh that state.", "The rest of the states lies in shells that aren't named, such as most elements' outer s, or in no orbital, as between the atoms. Most metals' empty p shells aren't projected on, so their neighbours' counts and shares take in part of that weight.", "The empty d shell of Sr is projected on for the shares, and not for the counts.", "The d shell of Sr is wide enough to take in part of the neighbours' states, so its weight in the filled states can be too high.", "These states are calculated without spin–orbit coupling, which would split Au 5d and Se 4p."], "caution": "The crystal's structure or ground state is in some doubt; see the notes after the results.", "values": {"filled_shells": {"Au 5d": {"electrons_per_atom": 9.6, "centre_eV": -3.62, "lower_mark_eV": -5.2, "upper_mark_eV": -2.0}, "Ge 4s": {"electrons_per_atom": 1.3, "centre_eV": -10.29, "lower_mark_eV": -14.8, "upper_mark_eV": -6.8}, "Ge 4p": {"electrons_per_atom": 2.3, "centre_eV": null, "lower_mark_eV": null, "upper_mark_eV": -2.6}, "Se 4p": {"electrons_per_atom": 4.7, "centre_eV": -3.41, "lower_mark_eV": -6.2, "upper_mark_eV": -1.5}}, "shares_within_0.3_eV_of_the_valence_band_top_percent": {"Se 4p": 38, "Au 5d": 26, "Ge 4p": 2, "Sr 4d": 1, "the rest": 32}, "shares_within_0.3_eV_of_the_conduction_band_bottom_percent": {"Se 4p": 39, "Ge 4s": 25, "Sr 4d": 16, "Au 5d": 5, "Ge 4p": 1, "the rest": 15}, "shares_of_the_highest_filled_state_percent": {"Se 4p": 35, "Au 5d": 25, "Ge 4p": 2, "Sr 4d": 1, "the rest": 38}, "shares_of_the_lowest_empty_state_percent": {"Se 4p": 40, "Ge 4s": 29, "Sr 4d": 17, "Au 5d": 6, "the rest": 9}}, "structure": {"cell": {"a": 6.666, "b": 7.751, "c": 8.175}, "sites": [["Sr", "2a", 0, 0, 0], ["Au", "4h", 0.5, 0.3103, 0], ["Ge", "2d", 0, 0.5, 0], ["Se", "8k", 0.2009, 0.3219, 0.1726]], "relaxed_in": "r²SCAN+rVV10", "starting_structure": "a calculated one, made by putting other elements into a structure from the Materials Project or the Crystallography Open Database and relaxing it with the learned potential PET-OMat"}, "ground_state": {"method": "r²SCAN+rVV10", "program": "our DFT code", "energy_above_hull_meV_per_atom": 33, "magnetic_order": "none"}, "notes_on_the_results": {"notes": ["Part of Ge 4p lies far down, among the s bands, which pull its lower mark down to −13.8 eV, and can pull its centre too, which comes out at −6.42 eV, so neither is given as a value.", "The remaining notes are on the crystal's structure and ground state.", "At its size, the gap in r²SCAN+rVV10 is typically 20 to 40% too narrow, by our tests, and can be under half the real one."]}, "run_times": {"this_property": ["Our DFT code, r²SCAN+rVV10 single point with density of states, 2 runs (8 atoms, 6×6×6 k-mesh, 11×11×11 k-mesh for the density of states): 36 to 43 s each on 16 vCPUs (AMD EPYC).", "Of these, the runs added for the analysis of the shells (methods run: r²SCAN+rVV10) used 9.6 vCPU-minutes.", "Of these, the runs added for the analysis of the band edges (methods run: r²SCAN+rVV10) used 11 vCPU-minutes.", "A calculation may also rest on runs that weren't added for it."]}}